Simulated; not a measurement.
{"formula": "Hf3Pd2Al4", "space_group": "C2/m", "property": "plasma frequency and Fermi velocity", "method": {"name": "r²SCAN", "program": "The DFT code and BoltzTraP2 26.3.1", "known_error": "In our tests on 28 metals, its plasma frequencies missed the measured ones by 13% in the median and were mostly too high, most of all in the magnets Fe and FeSn, at 1.7 and 2.6 times the measured."}, "notes": ["BoltzTraP2 interpolated the bands from 988 irreducible k-points. The sums over the Fermi surface are at 300 K, without spin–orbit coupling. The plasma frequency is Drude's, unscreened. All electrons are taken to have one mean free path λ, which isn't calculated. Correlations that make electrons heavier are left out."], "structure": {"cell": {"a": 9.731, "b": 4.418, "c": 8.343, "beta": 119.69}, "sites": [["Hf", "2a", 0, 0, 0], ["Hf", "4i", 0.3449, 0, 0.3211], ["Pd", "4i", 0.3863, 0, 0.7222], ["Al", "4i", 0.0861, 0, 0.4132], ["Al", "4i", 0.2881, 0, 0.9491]], "relaxed_in": "r²SCAN", "starting_structure": "a calculated one from the Alexandria database"}, "values": {"plasma_frequency_eV": 3.21, "rms_fermi_velocity_1e5_m_per_s": 3.49, "resistivity_times_mean_free_path_1e-16_ohm_m2": 17.8, "lowest_plasma_frequency_eV": 2.82, "highest_plasma_frequency_eV": 3.8, "resistivity_times_mean_free_path_along_best_axis_1e-16_ohm_m2": 12.9, "resistivity_times_mean_free_path_along_worst_axis_1e-16_ohm_m2": 23.0}, "ground_state": {"method": "r²SCAN", "program": "dft", "energy_above_hull_meV_per_atom": 81, "magnetic_order": "none"}, "notes_on_the_results": {"notes": ["The plasma frequency is 3.80 eV at 7° from the normal to the bc plane, 2.93 along b and 2.82 at 7° from c, with a root mean square of 3.21. On their own k-mesh, these sums have 0.56 states per eV and atom at the Fermi level.", "The resistivity times λ is 12.9 × 10⁻¹⁶ Ω m² at 7° from the normal to the bc plane, 21.0 along b and 23.0 at 7° from c, with a harmonic mean of 17.8."]}, "run_times": {"this_property": ["r²SCAN single point with band energies, 5 runs (9 atoms, 288 k-points): from 11 s (bands at 134 k-points) to 36 s (bands at 988 k-points) on 16 vCPUs, summing to 86 s.", "BoltzTraP2, band interpolation and Boltzmann transport, 3 runs (9 atoms): from 3 s (5 bands, 134 irreducible k-points) to 5 s (5 bands, 988 irreducible k-points) on 4 vCPUs (Intel Xeon), summing to 11 s.", "Together these used 24 vCPU-minutes."]}}